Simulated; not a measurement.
{"formula": "BaRu2O6", "space_group": "P-31m", "property": "surface energy and band edges", "of": {"face": "(0 0 0 1)", "termination": "half a plane of Ba, with 3 O at 1.76 Å beneath it as cut"}, "method": {"name": "r²SCAN on a slab, with HSE06 for the band edges that are marked so", "program": "dft", "known_error": "Magnets with a gap are untested, and on ten faces of other crystals ionisation energies were on average 0.8 eV too low in r²SCAN and 0.4 eV off in HSE06, and up to 1.7 and 1.1 too low."}, "notes": ["The slab was started in the crystal's magnetic order, and no other was tried at the face.", "The moments are sizes, for each element's outermost atoms, however deep those lie. Each is within a sphere whose radius is about 0.4 of its atom's shortest bond, so a change in that bond at the face changes the value by that alone.", "The cut leaves half of one plane on each side, and a face that ends in a whole plane can have very different values.", "The cut breaks 12.6 Ba–O (2.68 Å) bonds per nm², for the two new faces together.", "The slab's atoms weren't shaken in DFT, so any distortion that orders the orbitals at the face may have been missed. In our tests with a U on six faces whose ions have a choice of orbitals, shaking lowered two surface energies, by 12 and 23%.", "The slab is bare and stoichiometric. A learned potential (PET-OMat) chose its cut and starting positions, from which r²SCAN relaxed it, with its middle held. A reconstruction may have been missed.", "The remaining notes are on the crystal's structure and ground state.", "r²SCAN can choose the wrong magnetic order, or give one to a crystal that really has none."], "caution": "The crystal's structure or ground state is in some doubt; see the notes after the results.", "structure": {"cell": {"a": 5.248, "c": 5.636}, "sites": [["Ba", "1a", 0, 0, 0], ["Ru", "2d", "1/3", "2/3", 0.5], ["O", "6k", 0.385, 0, 0.3123]], "relaxed_in": "r²SCAN", "starting_structure": "a calculated one from the Open Quantum Materials Database", "slab": {"atoms": 54, "thickness_A": 16.9, "surface_cell": {"a": 5.25, "b": 9.09, "gamma": 90.0}}}, "values": {"surface_energy_J_per_m2": 0.79, "ionisation_energy_eV": 3.09, "electron_affinity_eV": 2.18, "ionisation_energy_hse06_eV": 4.03, "electron_affinity_hse06_eV": 1.84, "gap_at_face_eV": 0.91, "tensile_surface_stress_averaged_over_directions_N_per_m": -0.5, "outer_atoms_move_out_from_slab_middle_A": {"Ba": -0.46}, "moment_within_spheres_of_topmost_atoms_μB": {"Ru": 1.33}, "their_moment_within_spheres_in_the_crystal_μB": {"Ru": 1.38}}, "ground_state": {"method": "r²SCAN", "program": "dft", "energy_above_hull_meV_per_atom": 0, "magnetic_order": "antiferromagnetic"}, "notes_on_the_results": {"notes": ["The remaining notes are on the crystal's structure and ground state.", "Without a U, the gap in r²SCAN of a compound with moments on an open d shell can be several times too narrow.", "The ground state leaves out spin–orbit coupling, which is strong on Ru, and can change or remove the moments, and with them the order and any gap."]}, "run_times": {"this_property": ["The learned potential PET-OMat, first guess at the structure, which DFT may not use (9 atoms): 11 s on 4 vCPUs (AMD EPYC).", "The learned potential PET-OMat, screening and relaxations of candidate slabs, 3 runs (at most 96 atoms): from 68 s (1 face) to 9.8 min (13 faces) on 16 vCPUs (AMD EPYC), summing to 13 min.", "r²SCAN relaxation in a fixed cell, 6 runs (spin-polarised, cell with vacuum): from 56 s (36 atoms, 15 k-points, 5 steps) to 2.1 min (36 atoms, 12 k-points, 10 steps) on 16 vCPUs (AMD EPYC), summing to 9.3 min.", "r²SCAN single point, 10 runs (spin-polarised): from 24 s (27 atoms, 12 k-points, cell with vacuum) to 91 s (45 atoms, 24 k-points, cell with vacuum) on 16 vCPUs (AMD EPYC), summing to 9.6 min.", "r²SCAN single point, 2 runs (9 atoms, spin-polarised): 61 s (240 k-points) and 69 s (260 k-points) on 4 vCPUs (Intel Xeon).", "r²SCAN single point with band energies, 3 runs (spin-polarised, cell with vacuum): from 2.3 min (54 atoms, 20 k-points, bands at 18 k-points) to 2.9 min (45 atoms, 24 k-points, bands at 29 k-points) on 16 vCPUs (AMD EPYC), summing to 7.7 min.", "r²SCAN single point with band energies, 2 runs (9 atoms, bands at 1 k-point, spin-polarised): 13 s (4×4×4 k-mesh) and 18 s (180 k-points) on 4 vCPUs (Intel Xeon).", "HSE06 single point with band energies (9 atoms, 4×4×4 k-mesh, bands at 3 k-points, spin-polarised): 31 s on 16 vCPUs (AMD EPYC).", "HSE06 single point, 3 runs (spin-polarised, cell with vacuum): from 25 min (27 atoms, 12 k-points) to 36 min (36 atoms, 8 k-points) on 16 vCPUs (AMD EPYC), summing to 90 min.", "Together these used 35 vCPU-hours.", "These runs were for 3 cuts of its faces together."]}}